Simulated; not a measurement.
{"fragment": "CHNH2", "formula": "CH3N", "face": "Mo(111)", "about": "Part of a network of reactions for the thermal atomic layer deposition of Mo on itself. The slab was cut from the crystal at rev-vdW-DF2's lattice (a = 3.149 Å), and is 9.7 Å thick, with its lowest 50% of atoms held. In rev-vdW-DF2 its surface energy is 8% above that of the lowest face that was tried, (110). In rev-vdW-DF2's tests of this slab with Cl, CO and an adatom, a finer k-mesh than the energies' moved an energy of adsorption by up to 0.03 eV (1.5%), a wider cell (where the site was the same) by 0.010 eV (0.6%), and more held layers by 0.06 eV (3.7%), where the percentages are of those energies' mean size.", "method": "Plane-wave PAW DFT. rev-vdW-DF2 made the structures and vibrations, from starts that learned potentials proposed, and r²SCAN+rVV10, optB88-vdW and RPBE are single points on those structures. optB88-vdW is close kin to rev-vdW-DF2, so their agreement shows little, and RPBE has no dispersion, so it binds large fragments too weakly. A star marks what is adsorbed. Each fragment is alone in its cell on a clean face, where a film that grows is crowded and rough. Energies are electronic, with no zero-point energy unless they say so. The slab is Mo84, with its lowest 42 atoms held, in a cell of 1.20 nm² by 25 Å, with a dipole correction. Its k-mesh is 2×2 shifted for structures and 3×3 shifted for energies, which are extrapolated from a Gaussian smearing of 0.2 eV. Each energy had a search for lower electronic states. rev-vdW-DF2's also tested for a magnet, and the other methods have spin only where it found one. Free molecules and solids were relaxed in rev-vdW-DF2 too, in cells and meshes of their own, and each method has one cutoff for them and the slab. Atoms count as bonded within 1.22 times the sum of their covalent radii plus 0.1 Å, and hollows of different stacking aren't told apart. Wavenumbers are with the slab held still, so by the reduced mass the stretch of a bond to one of its atoms is too low, by up to about half where that atom is much the lighter.", "search": "The learned potential PET-MAD relaxed 40 starts, which were made by docking it at random sites. It then tried 16 changes to the lowest. Another learned potential relaxed 96 more starts. DFT relaxed 5 of the proposed structures.", "known_errors": ["Against 9 binding energies of H, O and small molecules on Ru, Rh and Ir, derived from measurements, the mean absolute error was 0.33 eV (29% of the mean size) in rev-vdW-DF2, 0.49 (43%) in r²SCAN+rVV10, 0.33 (29%) in optB88-vdW and 0.29 (25%) in RPBE. In rev-vdW-DF2, all of them were too strong. RPBE's error is mostly that of NH₃ and two alkanes, which it binds too weakly or not at all. In rev-vdW-DF2, 7 differences between them of over 0.2 eV (0.61 on average) were 25% off, and 100% had the right sign. So rev-vdW-DF2 missed our pass mark (0.2 eV and 25%, with differences under 50% off and 85% right in sign). Trends between faces are barely tested. No measured case had a halogen, a precursor or a large ligand, or was on Mo or a compound.", "A random 75 early fragments were searched again, about three times as hard and from another seed. In rev-vdW-DF2 that found a state over 0.1 eV lower (3% of a mean formation energy) in 6 of them, by at most 0.8 eV. The larger ones among them had had about 50 to 65 starts on PET-MAD, where later ones have 112."], "formation_energy_eV": {"reaction": "CH4(g) + NH3(g) → CHNH2* + 2 H2(g)", "rev-vdW-DF2": 0.61, "r²SCAN+rVV10": 0.71, "optB88-vdW": 0.63, "RPBE": 1.42, "range": "0.81 eV, 96% of their mean size (0.10 eV without RPBE)", "signs": "agree"}, "in_rev-vdW-DF2": {"bonded": "C to 3 Mo; N to 1 Mo", "bonds_to_the_slab_Å": {"C1–Mo(s)": [2.21, 2.27, 2.61], "N3–Mo(s)": [2.22]}, "own_bonds_Å": {"C1–H2": 1.1, "C1–N3": 1.48, "N3–H4": 1.03, "N3–H5": 1.03}, "bader_charge_e": -0.68, "bader_charges_e": {"C1": -0.33, "H2": -0.01, "N3": -1.07, "H4": 0.35, "H5": 0.36}, "work_function_eV": {"clean": 4.27, "with_it": 3.86}, "d_band_centre_of_the_bonded_atoms_when_clean_eV": -0.13, "largest_move_of_a_slab_atom_Å": 0.19, "wavenumbers_cm-1": "118 205 235 366 432 550 650 830 981 1023 1254 1507 2917 3187 3375", "poses_and_their_eV_above_it_on_the_structures_mesh": [["C to 3 Mo; N to 1 Mo", 0.0], ["C to 2 Mo; N to 1 Mo", 0.03], ["C to 3 Mo; N to 1 Mo", 0.13]], "structure_Å": "C1 0.00 0.00 1.30; H2 0.18 -0.75 2.09; N3 0.52 1.31 1.76; H4 -0.15 2.07 1.58; H5 0.81 1.32 2.74; Mo(s) 0.48 -0.75 -0.72; Mo(s) -1.91 -0.17 0.10; Mo(s) 2.02 1.17 0.12"}, "run_times": ["a search for a fragment's poses with the learned potential PET-MAD (89 atoms): 128 s on 16 vCPUs (AMD EPYC).", "relaxations with a learned potential, and not DFT (89 atoms): 19 s on one shared H100.", "rev-vdW-DF2 relaxation of a slab, 6 runs (84 to 89 atoms): 71 to 622 s each on 16 vCPUs (AMD EPYC, Intel Xeon).", "rev-vdW-DF2 single point on a slab, with a search for lower electronic states, 4 runs (84 to 89 atoms): 55 to 2,301 s each on 16 vCPUs (AMD EPYC, Intel Xeon).", "r²SCAN+rVV10 single point on a slab, with a search for lower electronic states, 2 runs (84 to 89 atoms): 183 to 914 s each on 16 vCPUs (AMD EPYC, Intel Xeon).", "optB88-vdW single point on a slab, with a search for lower electronic states, 2 runs (84 to 89 atoms): 81 to 87 s each on 16 vCPUs (AMD EPYC, Intel Xeon).", "RPBE single point on a slab, with a search for lower electronic states, 2 runs (84 to 89 atoms): 72 to 168 s each on 16 vCPUs (AMD EPYC, Intel Xeon).", "rev-vdW-DF2 force constants of an adsorbate by finite differences in the DFT code (89 atoms): 797 s on 16 vCPUs (Intel Xeon)."]}